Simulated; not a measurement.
{"formula": "Li4PbCu3F12", "space_group": "Im-3", "property": "relaxed structure and formation energy", "method": {"name": "r²SCAN+U (U = 3 eV on Cu)", "program": "our DFT code", "known_error": "On oxides, oxysalts and halides of mono- and divalent Cu in our tests, each left out of the fit of its elements' energies, it missed measured formation enthalpies by 0.02 eV per atom on average. Its competing phases and elements may have used any of our builds. Put on one zero, their energies agreed within 0.13 meV per atom in nine of ten, but about one magnetic run in fifty ended in another state."}, "notes": ["A learned potential took the relaxation's first steps, and DFT finished it. No distortion of lower symmetry was looked for, except any that an order of spins or orbitals brings, so the crystal may be unstable against one.", "The values with spin–orbit coupling rest on a further run, with no atom moved and the spins started along c. All the others leave it out. In our tests on six compounds, our DFT code and VASP differed by 0.01 eV per atom on average in the coupling's effect on the formation energy.", "The hull is built from a list of measured and predicted phases of these elements, in the same method. Most of those were relaxed by a learned potential and then loosely by DFT, which in a few left the potential's cell as it was.", "The energies of the metals with a U, and of O₂, F₂ and Cl₂, each have a shift that is fitted to measured formation enthalpies.", "The formation energy is relative to bcc Li, fcc Pb, Cu's fitted energy and F₂'s fitted energy.", "Our list of phases has no other structure of this formula, so none was compared.", "In our tests on five chlorides and bromides, the gap in r²SCAN with a U was up to 1.5 eV too narrow. We have tested no fluoride, whose gap may be several eV too narrow.", "r²SCAN+U can choose the wrong magnetic order, or give one to a crystal that really has none.", "Where Cu is beyond divalent, the gap and the moments can be false: r²SCAN with a U gave both to LaCuO₃, whose films are paramagnetic metals (Wang et al., arXiv:2504.07369, 2025)."], "caution": "Some of these results are doubtful; see the notes after them.", "values": {"formation_energy_eV_per_atom": -2.521, "energy_above_hull_meV_per_atom": 0, "band_gap_eV": 3.26, "gap_is_direct": false, "least_direct_gap_eV": 3.31, "density_g_per_cm3": 5.26, "volume_Å3_per_atom": 10.32, "magnetic_order": "ferromagnetic", "kind_of_order_is_decided_in_this_method": false, "net_moment_μB_per_formula_unit": 3.0, "formation_energy_with_spin_orbit_eV_per_atom": -2.501, "band_gap_with_spin_orbit_eV": 3.23, "dimensions_of_bonding": 3, "is_polar": false, "nearest_neighbours_Å": {"Cu–F": 1.91, "Li–F": 2.0, "Pb–F": 2.67}, "neighbours": {"Li": "6 F at 2.00 Å [LiF₆ octahedron]", "Pb": "12 F at 2.67 Å [PbF₁₂ icosahedron]", "Cu": "4 F at 1.91 Å [CuF₄ square, angles 86 to 94°]", "F": "1 Cu at 1.91 Å, 2 Li at 2.00 Å and 1 Pb at 2.67 Å"}, "shortest_distances_of_other_pairs_Å": {"Li–Pb": 3.22, "Li–Cu": 3.22, "Li–Li": 3.72, "Pb–Cu": 3.72, "Cu–Cu": 3.72}, "lowest_mixture_of_other_formulas": [{"formula": "LiF", "space_group": "Fm-3m", "share_of_atoms": 0.4, "formation_energy_eV_per_atom": -3.182, "structure_is_from": "the Materials Project"}, {"formula": "CuF2", "space_group": "P2_1/c", "share_of_atoms": 0.375, "formation_energy_eV_per_atom": -1.878, "structure_is_from": "the Materials Project"}, {"formula": "Pb2CuF6", "space_group": "Cmce", "share_of_atoms": 0.225, "formation_energy_eV_per_atom": -2.352, "structure_is_from": "our own calculations"}], "energy_above_that_mixture_meV_per_atom": -14}, "structure": {"cell": {"a": 7.446}, "sites": [["Li", "8c", 0.25, 0.25, 0.25], ["Pb", "2a", 0, 0, 0], ["Cu", "6b", 0, 0.5, 0.5], ["F", "24g", 0, 0.175, 0.3133]], "relaxed_in": "r²SCAN+U (U = 3 eV on Cu)", "before_relaxation": {"source": "a calculated one from the Alexandria database", "space_group": "Im-3", "cell": {"a": 7.597}, "sites": [["Li", "8c", 0.25, 0.25, 0.25], ["Pb", "2a", 0, 0, 0], ["Cu", "6b", 0, 0.5, 0.5], ["F", "24g", 0, 0.1716, 0.3133]]}}, "notes_on_the_results": {"notes": ["The lowest orders that were compared lie within 1 meV per magnetic atom of each other, so in this method the crystal would order only below about 10 K, if at all, unless other pairs of spins couple more strongly.", "Through its 6 F, Li shares faces with 2 Pb, and corners with 6 Li (Li–F–Li 137°) and 6 Cu. Through its 12 F, Pb shares faces with 8 Li, and edges with 6 Cu. Through its 4 F, Cu shares edges with 2 Pb, and corners with 8 Li.", "The magnetic order is undecided, since the lowest states are too close to rank with confidence.", "The gap depends on the order: in r²SCAN+U and on the same k-points, another state, with opposed spins and no net moment, has a gap that is 0.08 eV wider.", "Occupations of the d shells' natural orbitals, out of 1 for each spin, with U = 3 eV on Cu: Cu, majority 1.00 × 3, 0.99 × 2 and minority 1.00 × 3, 0.98, 0.23.", "The electrons with a U may settle in several states, and this is the lowest that a search found in this cell.", "The band gap is indirect, from H to P. Both edges of the gap belong to the minority spin. The least direct gap within one spin lies at H."]}, "run_times": {"relaxation_and_ground_state": ["The learned potential PET-MAD, first guess at the structure, which DFT may not use (20 atoms): 15 s on 4 vCPUs (AMD EPYC).", "Our DFT code, r²SCAN+U single point, 10 runs: from 7 s (20 atoms, 3×3×3 k-mesh, light settings) to 24 s (40 atoms, 16 k-points, spin-polarised, light settings) on 4 vCPUs, summing to 2.4 min.", "Our DFT code, r²SCAN+U search for the lowest filling of the orbitals, 2 runs (20 atoms, 3×3×3 k-mesh, spin-polarised, light settings): 16 to 17 s each on 4 vCPUs (Intel Xeon).", "Our DFT code, r²SCAN+U relaxation, 4 runs (spin-polarised): from 6 s to 17 s (both of those: 20 atoms, 6×6×6 k-mesh, 2 steps) on 16 vCPUs, summing to 47 s.", "Our DFT code, r²SCAN+U single point with band energies, 2 runs (20 atoms, 6×6×6 k-mesh, spin-polarised): 7 s (bands at 11 k-points) and 12 s (bands at 24 k-points) on 16 vCPUs (AMD EPYC).", "Our DFT code, r²SCAN+U single point with band energies (20 atoms, 3×3×3 k-mesh, bands at 12 k-points, spin-polarised): 18 s on 4 vCPUs (Intel Xeon).", "Our DFT code, r²SCAN+U+SOC single point with band energies (20 atoms, 3×3×3 k-mesh, bands at 12 k-points): 10 s on 16 vCPUs (AMD EPYC).", "Together these used 34 vCPU-minutes."]}}